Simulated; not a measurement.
{"formula": "BiIn2WO8", "space_group": "Cmmm", "property": "plasma frequency and Fermi velocity", "method": {"name": "r²SCAN", "program": "The DFT code and BoltzTraP2 26.3.1", "known_error": "In our tests on 28 metals, its plasma frequencies missed the measured ones by 13% in the median and were mostly too high, most of all in the magnets Fe and FeSn, at 1.7 and 2.6 times the measured."}, "notes": ["BoltzTraP2 interpolated the bands from 555 irreducible k-points. The sums over the Fermi surface are at 300 K, without spin–orbit coupling. The plasma frequency is Drude's, unscreened. All electrons are taken to have one mean free path λ, which isn't calculated. Correlations that make electrons heavier are left out."], "caution": "Some of these results are doubtful; see the notes after them.", "values": {"plasma_frequency_eV": 2.87, "rms_fermi_velocity_1e5_m_per_s": 5.84, "resistivity_times_mean_free_path_1e-16_ohm_m2": 35.8, "lowest_plasma_frequency_eV": 0.09, "highest_plasma_frequency_eV": 3.57, "resistivity_times_mean_free_path_along_best_axis_1e-16_ohm_m2": 22.4, "resistivity_times_mean_free_path_along_worst_axis_1e-16_ohm_m2": null}, "structure": {"cell": {"a": 6.783, "b": 6.955, "c": 6.613}, "sites": [["Bi", "2a", 0, 0, 0], ["In", "4l", 0, 0.5, 0.2593], ["W", "2d", 0, 0, 0.5], ["O", "4g", 0.3132, 0, 0], ["O", "4h", 0.2848, 0, 0.5], ["O", "8n", 0, 0.1865, 0.2846]], "relaxed_in": "r²SCAN", "starting_structure": "a calculated one from the Alexandria database"}, "ground_state": {"method": "r²SCAN", "program": "dft", "energy_above_hull_meV_per_atom": 70, "magnetic_order": "none"}, "notes_on_the_results": {"notes": ["The plasma frequency is 3.57 eV along a, 3.45 along c and 0.09 along b, with a root mean square of 2.87. On their own k-mesh, these sums have 0.12 states per eV and atom at the Fermi level.", "The resistivity times λ is 22.4 × 10⁻¹⁶ Ω m² along a, 25.7 along c and 32000 along b, with a harmonic mean of 35.8. A product of over 999 isn't given as a value, since it is only rough, and the k-mesh's noise can make it far too low.", "A plasma frequency under 0.2 eV may be mostly the k-mesh's noise.", "The remaining notes are on the crystal's structure and ground state.", "The ground state's Fermi level lies about 1.0 eV below a gap of about 0.8 eV, with 1 hole between them for every 12 atoms."]}, "run_times": {"this_property": ["r²SCAN single point with band energies, 5 runs (12 atoms, 300 k-points): from 7 s (bands at 320 k-points) to 16 s (bands at 228 k-points) on 16 vCPUs, summing to 49 s.", "BoltzTraP2, band interpolation and Boltzmann transport, 3 runs (12 atoms, 1 band): from 2 s (93 irreducible k-points) to 3 s (555 irreducible k-points) on 4 vCPUs (AMD EPYC), summing to 7 s.", "Together these used 14 vCPU-minutes."]}}